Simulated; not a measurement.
{"formula": "CaFe2Cl8", "space_group": "C2/c", "property": "band gap", "method": {"name": "HSE06, without phonons or spin–orbit coupling", "program": "dft", "known_error": "In our tests on 44 magnetic insulators of 3d metals, HSE06 missed the measured gap, mostly an edge of absorption, by 0.7 eV on average, and was usually too wide."}, "notes": ["Excitations within a partly filled d shell can absorb light far below this gap.", "Coordinates of k are in the reciprocal axes of the conventional cell.", "The remaining notes are on the crystal's structure and ground state.", "r²SCAN+U+rVV10 can choose the wrong magnetic order, or give one to a crystal that really has none."], "caution": "The crystal's structure or ground state is in some doubt; see the notes after the results.", "structure": {"cell": {"a": 17.661, "b": 7.603, "c": 12.302, "beta": 133.27}, "sites": [["Ca", "4e", 0, 0.0363, 0.25], ["Fe", "8f", 0.0953, 0.2711, 0.0364], ["Cl", "8f", 0.0681, 0.2318, 0.682], ["Cl", "8f", 0.098, 0.2791, 0.2206], ["Cl", "8f", 0.1648, 0.5067, 0.0403], ["Cl", "8f", 0.1709, 0.028, 0.0453]], "relaxed_in": "r²SCAN+U+rVV10 (U = 2.5 eV on Fe)", "starting_structure": "a calculated one from the Alexandria database"}, "values": {"band_gap_eV": 3.62, "gap_type": "indirect, but nearly direct", "valence_top_at": "Γ", "conduction_bottom_at": "zone-boundary point k = (1, 0, −0.5)", "least_direct_gap_eV": 3.63, "least_direct_gap_at": "Γ", "sizes_of_the_largest_moments_within_atomic_spheres_μB": {"Fe": 3.91, "Cl": 0.19}}, "ground_state": {"method": "r²SCAN+U+rVV10", "program": "dft", "energy_above_hull_meV_per_atom": 53, "band_gap_eV": 2.71, "magnetic_order": "antiferromagnetic"}, "notes_on_the_results": {"notes": ["The remaining notes are on the crystal's structure and ground state.", "The crystal's relaxation moved far from the starting structure."]}, "run_times": {"this_property": ["HSE06 single point with band energies (22 atoms, 18 k-points, bands at 6 k-points, spin-polarised): 73 s on 32 vCPUs (AMD EPYC)."]}}